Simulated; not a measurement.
{"formula": "FeBPO4(OH)2", "space_group": "P3_221", "property": "effective masses", "method": {"name": "r²SCAN+U without spin–orbit coupling or phonons, as the bare bands' conductivity masses, averaged over each edge's carriers at 300 K", "program": "The DFT code and BoltzTraP2 26.3.1"}, "notes": ["A carrier's mass is the harmonic mean over directions.", "The distance to the next band is the least at one k-point, among the states within 0.1 eV of the edge.", "A density-of-states mass is that of one band with both spins which would hold as many carriers.", "The moments are held in their order, which a real crystal may have lost at 300 K. Another order, even of nearly the same energy, can halve or double a heavy mass.", "Values are capped at 50 mₑ. A heavier mass is only rough, and the interpolation's noise can make it far too light.", "These masses can depend strongly on the U, and with the same U two codes differed by a quarter in one of our tests. Real carriers in such a crystal may hop as small polarons, which are left out.", "The remaining notes are on the crystal's structure and ground state.", "In our tests on oxides, the gap in r²SCAN with a U missed measured ones by 0.5 eV on average, and was about as often too wide as too narrow.", "r²SCAN+U can choose the wrong magnetic order, or give one to a crystal that really has none."], "caution": "Some of these results are doubtful; see the notes after them.", "structure": {"cell": {"a": 7.461, "c": 12.905}, "sites": [["Fe", "3a", 0.1298, 0, "2/3"], ["Fe", "3b", 0.2472, 0, "1/6"], ["H", "6c", 0.0213, 0.6219, 0.7275], ["H", "6c", 0.2832, 0.5872, 0.9249], ["B", "6c", 0.246, 0.5531, 0.4596], ["P", "6c", 0.0822, 0.328, 0.0982], ["O", "6c", 0.0229, 0.224, 0.665], ["O", "6c", 0.0518, 0.4606, 0.5176], ["O", "6c", 0.0769, 0.8678, 0.5113], ["O", "6c", 0.1534, 0.7486, 0.7219], ["O", "6c", 0.2066, 0.5735, 0.8614], ["O", "6c", 0.2462, 0.719, 0.3949]], "relaxed_in": "r²SCAN+U (U = 2.5 eV on Fe)", "starting_structure": "a measured one from the Crystallography Open Database"}, "values": {"electron_mass_mₑ": 29, "electron_masses_by_direction_mₑ": {"in the ab plane": 37, "along c": 21}, "electron_density_of_states_mass_mₑ": 6.3, "effective_density_of_conduction_states_at_300_K_per_cm3": 4e+20, "conduction_bottom_at": "Γ", "distance_to_the_next_conduction_band_of_its_spin_eV": 0.0, "distance_to_the_conduction_bottom_of_the_other_spin_eV": 0.65, "hole_mass_mₑ": 16, "hole_masses_by_direction_mₑ": {"in the ab plane": "over 50", "along c": 5.5}, "hole_density_of_states_mass_mₑ": 11, "effective_density_of_valence_states_at_300_K_per_cm3": 9.2e+20, "valence_top_at": "H", "distance_to_the_next_valence_band_of_its_spin_eV": 0.0, "distance_to_the_valence_top_of_the_other_spin_eV": 1.3}, "ground_state": {"method": "r²SCAN+U", "program": "dft", "energy_above_hull_meV_per_atom": 0, "magnetic_order": "ferromagnetic", "kind_of_order_is_decided_in_this_method": false}, "notes_on_the_results": {"notes": ["Holes, whose edge lies at H: 1000 mₑ in the ab plane and 5.53 along c, with a harmonic mean of 16.4. Their density-of-states mass, that of one band with both spins which would hold as many carriers as all their valleys do, is 11.1 mₑ. At the edge's own wavevector, the next band of its spin lies 0.14 eV lower. Among the states within 0.1 eV of the edge, that vertical distance falls to zero. The other spin's edge lies about 1.30 eV lower.", "The remaining notes are on the crystal's structure and ground state.", "The magnetic order is undecided, since the lowest states are too close to rank with confidence."], "on_the_method": {"known_error": "We have no test on magnets or on bands as narrow as its electrons' and holes', whose masses depend strongly on the functional and the U, and whose real carriers often hop as small polarons."}}, "run_times": {"this_property": ["r²SCAN+U single point with band energies, 7 runs (66 atoms, 72 k-points, spin-polarised): from 75 s (bands at 24 k-points) to 5.0 min (bands at 160 k-points) on 16 vCPUs (AMD EPYC), summing to 26 min.", "BoltzTraP2, band interpolation and Boltzmann transport (66 atoms, 18 bands, 143 irreducible k-points): 7 s on 4 vCPUs (AMD EPYC).", "Together these used 6.9 vCPU-hours."]}}